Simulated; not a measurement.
{"formula": "BiH4Cl", "space_group": "P2_1/m", "property": "spin–orbit splittings at the band edges", "method": {"name": "r²SCAN with spin–orbit coupling", "program": "dft", "known_error": "In our tests on 11 semiconductors with no atom heavier than tellurium, r²SCAN's split-off energies were typically 5% under the measured ones (in Carrier and Wei, arXiv:cond-mat/0403409), while its gaps are usually too narrow, and its spin splittings have had only one test against measurement (Sakano et al., arXiv:1205.3005)."}, "notes": ["The bands, and so the gap, were made self-consistent with spin–orbit coupling, with no atom moved.", "The remaining notes are on the crystal's structure and ground state.", "Without spin–orbit coupling, the gap in r²SCAN+rVV10 of a compound of Pb, Bi or Po can be far wider than the real one, as it is in PbTe and Bi₂Te₃.", "With spin–orbit coupling a gap in r²SCAN+rVV10 is usually too narrow, so it needn't be nearer the real one than the gap without."], "structure": {"cell": {"a": 5.425, "b": 4.36, "c": 8.494, "beta": 98.88}, "sites": [["Bi", "2e", 0.0331, 0.25, 0.1285], ["H", "2e", 0.0696, 0.25, 0.5593], ["H", "2e", 0.2024, 0.25, 0.5982], ["H", "2e", 0.6284, 0.25, 0.6169], ["H", "2e", 0.6398, 0.25, 0.5306], ["Cl", "2e", 0.5483, 0.25, 0.1738]], "relaxed_in": "r²SCAN+rVV10", "starting_structure": "a calculated one from the Alexandria database"}, "values": {"r²SCAN_gap_without_the_coupling_eV": 0.5, "r²SCAN_gap_with_the_coupling_eV": 0.0}, "ground_state": {"method": "r²SCAN+rVV10", "program": "dft", "energy_above_hull_meV_per_atom": 55, "magnetic_order": "none"}, "notes_on_the_results": {"notes": ["With the coupling any gap is under 0.05 eV in this functional, so there are no band edges to tell of.", "The remaining notes are on the crystal's structure and ground state.", "The crystal's relaxation began in space group P-1 with 12 atoms in the primitive cell, and ended within 0.03 Å of the higher symmetry of space group P2_1/m.", "Spin–orbit coupling takes the ground state's density of states at the Fermi level from 0.00 to 0.05 per eV per atom."]}, "run_times": {"this_property": ["r²SCAN single point (12 atoms, 60 k-points): 6 s on 4 vCPUs (Intel Xeon).", "r²SCAN single point (12 atoms, 210 k-points): 12 s on 16 vCPUs (Intel Xeon).", "r²SCAN single point with band energies, 3 runs (12 atoms, 120 k-points): from 6 s (bands at 51 k-points) to 10 s (bands at 331 k-points) on 16 vCPUs (Intel Xeon), summing to 24 s.", "r²SCAN+SOC single point with band energies (12 atoms, 80 k-points, with a search for the band edges over many further k-points): 14 s on 16 vCPUs (Intel Xeon).", "Together these used 14 vCPU-minutes."]}}